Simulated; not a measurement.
{"formula": "La3ReO8", "space_group": "Cmcm", "property": "effective masses", "method": {"name": "r²SCAN without spin–orbit coupling or phonons, as the bare bands' conductivity masses, averaged over each edge's carriers at 300 K", "program": "The DFT code and BoltzTraP2 26.3.1", "known_error": "We have no test on bands as narrow as its holes', whose masses depend strongly on the functional, and whose real carriers often hop as small polarons, while in our tests the electrons' masses of 12 semiconductors were 8% off HSE06's."}, "notes": ["A carrier's mass is the harmonic mean over directions.", "The distance to the next band is the least at one k-point, among the states within 0.1 eV of the edge.", "Spin–orbit coupling on its heavy atoms can change the masses markedly.", "Values are capped at 50 mₑ. A heavier mass is only rough, and the interpolation's noise can make it far too light.", "Coordinates of k are in the reciprocal axes of the conventional cell.", "The remaining notes are on the crystal's structure and ground state.", "The gap in r²SCAN is typically 20 to 30% too narrow, by our tests."], "caution": "Some of these results are doubtful; see the notes after them.", "values": {"electron_mass_mₑ": 2.9, "electron_masses_by_direction_mₑ": {"along a": 1.4, "along c": 3.6, "along b": "over 50"}, "electron_density_of_states_mass_mₑ": 6.1, "effective_density_of_conduction_states_at_300_K_per_cm3": 3.7e+20, "conduction_bottom_at": "zone-boundary point k = (0, 1, 0)", "distance_to_the_next_conduction_band_eV": 0.17, "hole_mass_mₑ": 4.5, "hole_masses_by_direction_mₑ": {"along c": 3.8, "along b": 4.8, "along a": 5.0}, "hole_density_of_states_mass_mₑ": 8.4, "effective_density_of_valence_states_at_300_K_per_cm3": 6.1e+20, "valence_top_at": "near k = (0.31, 0.15, 0)", "distance_to_the_next_valence_band_eV": 0.0}, "structure": {"cell": {"a": 8.69, "b": 12.465, "c": 6.23}, "sites": [["La", "4c", 0, 0.1027, 0.25], ["La", "8g", 0.2238, 0.3847, 0.25], ["Re", "4c", 0, 0.6803, 0.25], ["O", "4c", 0, 0.5345, 0.25], ["O", "4c", 0, 0.8365, 0.25], ["O", "8e", 0.1641, 0, 0], ["O", "8f", 0, 0.3042, 0.0472], ["O", "8g", 0.217, 0.6877, 0.25]], "relaxed_in": "r²SCAN", "starting_structure": "a calculated one from the Materials Project"}, "ground_state": {"method": "r²SCAN", "program": "dft", "energy_above_hull_meV_per_atom": 17, "magnetic_order": "none"}, "notes_on_the_results": {"notes": ["Electrons, whose edge lies at the zone-boundary point k = (0, 1, 0): 1.39 mₑ along a, 3.59 along c and 55 along b, with a harmonic mean of 2.95. Their density-of-states mass, with all bands and valleys, is 6.05 mₑ. At the edge's own wavevector, the next band lies 0.43 eV higher. Among the states within 0.1 eV of the edge, that vertical distance falls to about 0.17 eV.", "The valence band comes within 0.02 eV of its top at a point near k = (0.32, 0.16, 0) too.", "HSE06 puts the valence top at Γ, so the holes' masses may differ from these.", "The remaining notes are on the crystal's structure and ground state.", "The crystal's relaxation began in space group P2_1/m with 24 atoms in the primitive cell, and ended within 0.03 Å of the higher symmetry of space group Cmcm.", "The crystal lies 17 meV per atom above another structure of this formula, one built by analogy with a form of Pr₃ReO₈, in space group P2_1/c."]}, "run_times": {"this_property": ["r²SCAN single point with band energies, 5 runs (24 atoms, 30 k-points): from 14 s (bands at 56 k-points) to 95 s (bands at 320 k-points) on 16 vCPUs, summing to 3.8 min.", "r²SCAN single point with band energies (24 atoms, 30 k-points, bands at 1 k-point): 12 s on 4 vCPUs (AMD EPYC).", "BoltzTraP2, band interpolation and Boltzmann transport (24 atoms, 13 bands, 478 irreducible k-points): 6 s on 4 vCPUs (AMD EPYC).", "Together these used 61 vCPU-minutes."]}}